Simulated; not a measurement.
{"formula": "HfO2", "space_group": "P2_1/c", "property": "the band gap in LAK, TASK, mTASK or HLE17, semilocal stand-ins for a hybrid", "method": {"name": "a meta-GGA made for gaps, starting from the crystal as relaxed in r²SCAN", "program": "VASP 6.6.1", "settings": {"functional": "LAK"}, "run_in": "LAK", "in_general": "Each meta-GGA is self-consistent on the ground state's structure and magnetic order, without spin–orbit coupling. In our tests against measured gaps, mean errors for s–p semiconductors and wide-gap insulators were: TASK +0.1 and −0.5 eV, mTASK +0.4 and +0.5, LAK −0.2 and −2.4, HLE17 −0.3 and −1.7, and r²SCAN −0.6 and −2.5. All were low for oxides with empty d shells, and TASK averaged −0.7 in oxides and fluorides. VASP gives the levels, and our own scripts find the band edges. Any check in GPAW calls Libxc through a wrapper of our own for LAK and HLE17, and makes some of its PAW files afresh."}, "values": {"band_gap_in_LAK_in_eV": 4.74, "excess_of_the_least_direct_gap_over_the_band_gap_in_LAK_in_eV": 0.07}, "structure": {"cell": {"a": 5.114, "b": 5.181, "c": 5.296, "beta": 99.49}, "sites": [["Hf", "4e", 0.2238, 0.0419, 0.2919], ["O", "4e", 0.0521, 0.7424, 0.5214], ["O", "4e", 0.4302, 0.1665, 0.6558]], "relaxed_in": "r²SCAN", "starting_structure": "a measured one from the Crystallography Open Database"}, "notes_on_the_results": {"notes": ["Band gap in LAK, by VASP, on the structure that r²SCAN gave: 4.74 eV, indirect, from Γ to the zone-boundary point k = (0.5, 0, 0). The least direct gap is 4.81 eV, at a point near k = (0.45, 0, 0.13). Here k is in the reciprocal axes of the conventional cell.", "Band gap in r²SCAN itself, by our DFT code in the ground state: 4.59 eV, indirect, from Γ to the zone-boundary point k = (0.5, 0, 0)."]}, "run_times": {"this_calculation": ["VASP, LAK ground state and band-edge search (12 atoms, 72 k-points): 4.2 min on 16 vCPUs (AMD EPYC)."]}}